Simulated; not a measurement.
{"property": "adsorption energy", "adsorbate": "WCl5", "adsorbate_name": "tungsten pentachloride", "adsorbate_formula": "Cl5W", "surface": "a free sheet of graphene", "series": ["Adsorption of compounds of W on a free sheet of graphene, changing the ligands", "Adsorption of the compounds MCl5 on a free sheet of graphene, changing the central atom M", "Adsorption of WCl5 on layered materials, changing the material"], "definition": "The energy of the slab with one adsorbate, less those of the relaxed clean slab and the free adsorbate, so that a negative one means binding. It has no zero-point, thermal or spin–orbit term.", "method": "Plane-wave PAW DFT, with a dipole correction and Gaussian smearing of 0.2 eV, extrapolated to none. r²SCAN+rVV10 relaxed the slabs at a cutoff of 570 eV with a shifted 3×3 mesh. rev-vdW-DF2 and RPBE-D3 are self-consistent single points on those structures, at 510 eV. D3 is the dftd3 library's, with zero damping for RPBE. The free adsorbate is in a box, at Γ with 0.01 eV of smearing. The DFT code's cutoffs are the middle of a smooth edge, and its single points have its search for lower electronic states. Its runs with the adsorbate are spin-polarised, with a free moment.", "slab": "The sheet has the bulk crystal's lattice, and one atom is held so that it can't drift. Its cell has 50 C, and one adsorbate on one side, which is 0.77 per nm².", "search": "The learned potential PET-MAD with D3 and another learned potential proposed poses from 208 starts and 48 further moves. DFT took a few steps in 6 trials, and went on to relax 3. The search was for the whole molecule, and didn't look for its reactions, whose products may lie much lower. Starts were put in contact, so a barrier may lie between the gas and a structure here.", "known_errors": "Against 9 measured energies of hydrocarbons, N₂ and CO on graphite or graphene, r²SCAN+rVV10 passed our check. It missed them by 0.01 eV on average (3% of their mean), and changes between like cases by 0.02 eV (7%). The other methods' errors in the energies were 6% in rev-vdW-DF2 and 6% in RPBE-D3. None of those adsorbates had Cl or W, so this case counts as unchecked. In 76 adsorptions of molecules on silicon and, less often, its oxide and nitride, mostly weak ones, the mean differences from our values corrected to CCSD(T) were 8% (0.05 eV) for r²SCAN+rVV10, 10% for rev-vdW-DF2, 12% for ωB97M-V, 15% for RPBE-D3 and 17% for HSE06-D3. In 70 random cases, two searches that were at least as thorough as this one differed by over 0.05 eV in five (by up to 1.2 eV, or about 50%), and in a sixth only one of them found a minimum with the molecule whole. So a lower structure is missed in a few per cent or more. In 25 cases, 1.3 to 2 times the area moved the energy by 0.02 eV on average (1%), and 0.19 at most. In 27 cases on nine crystalline faces, a slab half as thick again moved it by 0.01 eV on average (1%) and 0.08 at most, but on rutile TiO₂(110) the thickness moved it by up to 0.3 eV (12%).", "adsorption_energy_eV": {"r²SCAN+rVV10": -0.52, "rev-vdW-DF2": -0.5, "RPBE-D3": -0.53}, "agreement": "The 3 functionals agree on the sign. They span 0.03 eV, or 6% of r²SCAN+rVV10's value.", "log10_of_the_desorption_rate_per_s": {"about": "Only an estimate, which takes the binding energy for the barrier. Its prefactor of 1e16 per second is assumed, and could be off by two or three powers of ten. Each 0.1 eV of error in the energy is about another, and r²SCAN+rVV10 mostly binds too strongly, so the true rate is probably higher, and may lie outside the range. A reaction may come first.", "150 °C": {"r²SCAN+rVV10": 10, "range_over_the_functionals": [10, 10]}, "300 °C": {"r²SCAN+rVV10": 11, "range_over_the_functionals": [11, 12]}}, "in_r²SCAN+rVV10": {"geometry": {"about": "A bond here is a distance within 0.4 Å of the sum of two covalent radii, or 0.3 Å with H.", "binding": "No atom of it is within bonding distance of the surface, and it has no ordinary hydrogen bond.", "pair_that_comes_nearest_to_a_bond_ang": {"adsorbate Cl to surface C": 3.29}, "height_of_its_lowest_Cl_over_the_outermost_C_ang": 3.18, "its_most_changed_bonds_free_and_adsorbed_ang": {"W–Cl": [[2.225, 2.315], [2.234, 2.314], [2.237, 2.197], [2.31, 2.275]]}, "largest_move_in_the_slab_but_for_H_ang": {"C": 0.03}, "shortest_distance_to_its_periodic_images_ang": 8.02}, "parts_of_the_energy_eV": {"straining_the_slab": 0.0, "straining_the_adsorbate": 0.1, "joining_the_two_in_those_shapes": -0.62}, "rVV10's_term_within_the_whole_eV": -0.37, "bader_charges_e": {"net_on_the_adsorbate's_atoms": -0.21}, "dipole_of_the_free_adsorbate_debye": 0.58, "work_function_clean_and_covered_eV": [4.27, 5.04], "moments_muB": {"free_adsorbate": 1.0, "clean_slab": 0.0, "slab_with_the_adsorbate": 1.21, "of_which_on_the_adsorbate_by_hirshfeld": 1.19}, "vibrations": {"about": "Harmonic and unscaled. The slab is fixed. Modes against the surface are rough, and those under 100 cm⁻¹ aren't listed.", "free_per_cm": [420, 410, 390, 362, 335, 188, 169, 166, 143, 108], "adsorbed_per_cm": [437, 383, 379, 349, 322, 195, 165, 163, 140, 132, 109], "change_of_zero_point_energy_on_adsorption_eV": 0.01}, "structure": {"about": "In Å, from the slab's nearest atom, with z along the outward normal.", "cell_ang": [[12.274, 0.0, 0.0], [-6.137, 10.629, 0.0], [0.0, 0.0, 21.0]], "adsorbate": ["W -0.66 -2.45 4.01", "Cl 0.40 -0.61 3.21", "Cl 1.31 -3.59 3.60", "Cl -1.72 -4.30 3.21", "Cl -0.67 -2.45 6.21", "Cl -2.63 -1.32 3.59"], "nearest_atoms_of_the_slab": ["C 0.00 0.00 0.00", "C -2.46 -4.25 0.00", "C -1.23 -4.96 0.00", "C 1.23 -0.71 0.00", "C -1.23 -0.71 0.01", "C -2.46 -2.83 0.01", "C 0.00 -4.25 0.01", "C 1.23 -2.12 0.01", "C -3.68 -0.71 0.04", "C 2.45 -4.25 0.04", "C -3.68 -2.13 0.03", "C 0.00 1.42 0.02", "C -2.46 0.00 0.03", "C -3.68 -4.96 0.01", "C 2.45 -2.83 0.03", "C 1.23 -4.96 0.03", "C -1.23 -6.38 0.01", "C 2.45 0.00 0.02", "C 0.00 -2.83 0.01", "C -1.23 -2.12 0.01"]}}, "orbital_levels_from_the_vacuum_eV": {"about": "An empty level within 1.2 eV of the vacuum is left out.", "r²SCAN+rVV10": {"free_adsorbate": {"highest_filled": -5.87, "lowest_empty": -5.34}}}, "runs_below": "They are those on the slab with its adsorbate, and any that ran out of memory. The references' had like inputs, and are left out with their warnings. The first steps were stopped after six on purpose, which the DFT code can call a failure.", "run_times": ["relaxations with a learned potential, and not DFT (56 atoms): 14 s on one shared H100.", "search for poses with the learned potential PET-MAD-S 1.6.0 and D3 (56 atoms): 537 s on 16 vCPUs (AMD EPYC).", "r²SCAN+rVV10 first steps from several poses in the DFT code, 2 runs (56 atoms): 425 to 1,160 s each on 8 vCPUs (AMD EPYC).", "r²SCAN+rVV10 relaxation, 3 runs (56 atoms): 85 to 1,122 s each on 8 vCPUs (AMD EPYC, Intel Xeon).", "r²SCAN+rVV10 forces at displaced structures, for vibrations, in the DFT code (56 atoms): 2,795 s on 8 vCPUs (AMD EPYC).", "r²SCAN+rVV10 single point, 2 runs (56 atoms): 310 to 627 s each on 8 vCPUs (AMD EPYC, Intel Xeon).", "rev-vdW-DF2 and RPBE single points (56 atoms): 245 s on 8 vCPUs (AMD EPYC)."]}